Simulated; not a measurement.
{"formula": "Cu2ZnGeSe4", "space_group": "I-4", "property": "relaxed structure and ground state", "method": {"name": "r²SCAN", "program": "ABINIT 10.8.3", "in_general": "The crystal is relaxed with density functional theory in ABINIT, a plane-wave PAW code, using r²SCAN, a meta-GGA functional, with spin. DFT starts from a learned potential's guess (PET-MAD or PET-OMat) where that lies near the starting structure, and from the starting structure too where the guess goes far. A few collinear magnetic orders are tried wherever a moment survives, and the relaxation keeps the starting symmetry unless such an order lowers it. All this is at 0 K, for perfectly ordered crystals, without zero-point energy, spin–orbit coupling, a Hubbard U or long-range dispersion forces. ABINIT's PAW files are the JTH set, which was made with PBE."}, "structure": {"cell": {"a": 5.603, "c": 11.118}, "sites": [["Cu", "2a", 0, 0, 0], ["Cu", "2c", 0, 0.5, 0.25], ["Zn", "2b", 0, 0, 0.5], ["Ge", "2d", 0, 0.5, 0.75], ["Se", "8g", 0.2462, 0.2453, 0.1255]], "relaxed_in": "r²SCAN", "starting_structure": "a calculated one from the Open Quantum Materials Database", "before_relaxation": {"space_group": "I-4", "cell": {"a": 5.679, "c": 11.235}, "sites": [["Cu", "2a", 0, 0, 0], ["Cu", "2c", 0, 0.5, 0.25], ["Zn", "2b", 0, 0, 0.5], ["Ge", "2d", 0, 0.5, 0.75], ["Se", "8g", 0.2434, 0.2463, 0.1252]]}}, "values": {"volume_Å3_per_atom": 21.82, "density_g_per_cm3": 5.53, "formation_energy_eV_per_atom": -0.436, "band_gap_eV": 0.28, "least_direct_gap_eV": 0.28, "magnetic_order": "none"}, "notes_on_the_results": {"notes": ["Relaxed Cu₂ZnGeSe₄: space group I-4, 8 atoms in the primitive cell, 21.82 Å³ per atom, 5.53 g/cm³", "Neighbours: Cu1 has 4 Se at 2.40 Å [CuSe₄ tetrahedron]. Cu2 has 4 Se at 2.42 Å [CuSe₄ tetrahedron]. Zn has 4 Se at 2.45 Å [ZnSe₄ tetrahedron]. Ge has 4 Se at 2.41 Å [GeSe₄ tetrahedron]. Se has 2 Cu at 2.40 and 2.42 Å, 1 Ge at 2.41 Å and 1 Zn at 2.45 Å. The shortest Cu–Cu distance is 3.95 Å, Cu–Zn 3.95 Å, Cu–Ge 3.95 Å and Zn–Ge 3.95 Å.", "Formation energy: −0.436 eV per atom, from fcc Cu (space group Fm-3m), hcp Zn (space group P6_3/mmc), Ge (space group Fd-3m) and trigonal Se (space group P3_121).", "Magnetism: no moments survive from a start with parallel spins.", "Band gap (r²SCAN): 0.28 eV, direct, at Γ."]}, "run_times": {"this_calculation": ["The learned potential PET-MAD, first guess at the structure, which DFT may not use (8 atoms): 13 s on 4 vCPUs (AMD EPYC).", "ABINIT, r²SCAN single point, 2 runs (8 atoms): 2.0 min (128 k-points) and 3.7 min (32 k-points, spin-polarised, light settings) on 16 vCPUs (AMD EPYC).", "The learned potential PET-OMat, finite-difference Hessian to precondition DFT's relaxation (8 atoms): 9 s on 4 vCPUs (Intel Xeon).", "ABINIT, r²SCAN relaxation (8 atoms, 4×4×4 k-mesh, 3 steps): 3.8 min on 16 vCPUs (AMD EPYC).", "ABINIT, r²SCAN single point with band energies (8 atoms, 128 k-points, bands at 132 k-points): 3.6 min on 16 vCPUs (AMD EPYC).", "Together these used 3.5 vCPU-hours."]}}